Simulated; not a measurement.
{"reaction": "[RuF₂(H₂O)₄]⁺ + e⁻ ⇌ [RuF₂(H₂O)₄]", "what": "Reduction of Ru(III) with 2 × fluoride, at a net charge of +1, to Ru(II), with no proton", "ligand": {"name": "fluoride", "as_a_neutral_molecule": "HF", "SMILES_without_its_movable_protons,_and_with_its_donors_numbered": "[F-:1]"}, "about": "An equilibrium in water at 25 °C and infinite dilution, of the sort that decides what wet etches, cleans and polishes dissolve and keep in solution. A complex here has one central atom, and is given in its lowest form found, with whatever number of bound waters that has. Ions and ligands are crossed to fill series, so many of these species would really precipitate, polymerise or react further, or form too slowly to be seen, and none of that is considered.", "series": ["Reduction of M(III) with 2 × fluoride, at a net charge of +1, to M(II), with no proton", "Reduction of Ru(III) with 2 × L, at a net charge of +1, to Ru(II), with no proton", "Reduction of Ru(III) with n × fluoride, at a net charge of +3 − n, to Ru(II), with no proton", "Reduction of Ru(III) with 2 × fluoride, at a net charge of q, to Ru(II), with no proton"], "method": {"solvent": "There are two models of the water, both inside a continuum. The fuller one gives each solute 12 explicit outer waters, beyond any that are bound to its centre. The other has no outer waters. The continuum has no hydrogen bonds, and hydrates small or highly charged ions too weakly, so without outer waters a reaction that neutralises charge is often too favourable by many powers of ten.", "structures": "The learned potential OrbMol-v2, with a cheap continuum and corrections from DFT, searched the number of bound waters, the donors, the protons' places, the shape and the conformation. The lowest forms were then relaxed in B3LYP-D4 by PySCF, in C-PCM water with SMD's radii, with def2-SVP on H to F, def2-TZVP on heavier atoms (less the main groups' f functions), and diffuse functions on N, chalcogens and halogens. They were ranked by their free energy in ωB97M-V, the main method, less 8 kJ/mol for each bound water, which is our estimate of its gain from outer waters. The lowest was given outer waters, as were any close second and any likely form with one or two more bound waters, which may last only among outer ones. The lowest of those was then taken, by that method and the potential's vibrations, or by DFT's own where those were in doubt. It's used in every method. The model with no outer waters uses the form from which that cluster was begun, which needn't be its own lowest. Except under its clusters, a species is described below as it is with no outer waters.", "outer_waters": "The learned potential searched about 250 arrangements of the outer waters on that form, and B3LYP-D4 relaxed the whole of the likeliest cluster in which the solute keeps its protons and ligands. Its vibrations are from one-sided differences of DFT's forces, less the potential's estimate of their anharmonic error. A solute X has the chemical potential of X(H₂O)₁₂, less that of (H₂O)₁₂ at a twelfth of the liquid's concentration. One minimum so stands for the liquid's many arrangements. Bound waters may come off as it relaxes, which leaves more than 12 outer ones, and those further ones are subtracted at water's own chemical potential. The solute's conformation isn't searched again among the waters, so it may keep an inner hydrogen bond that they would really open. A free ligand, or an ion with only water's ligands, usually has the mean of two or three independent searches. Any CCSD(T) value with outer waters is ωB97M-V's, plus what CCSD(T) changes in the reaction without them, in which each proton is for this counted as H₃O⁺ less H₂O. There is none if a species has another form among the waters.", "free_energies": "All methods share the terms for nuclear motion: a rigid rotor with B3LYP-D4's unscaled harmonic vibrations, from differences of its forces, with Grimme's free-rotor entropy for modes under about 100 cm⁻¹. Small imaginary wavenumbers, which waters' nearly free turns often give, count as real. The terms include the spin's multiplicity and the symmetry number, which for a complex and its clusters is that of its donors on the nearest ideal polyhedron, halved if it's chiral and its ligand isn't. A linear complex has the whole molecule's, if that is larger. Other forms, conformers and orbital degeneracy aren't counted. Solutes are at 1 mol/L, and water is the pure liquid.", "energies": "Final energies are single points by PySCF, in the def2-TZVPD basis with density fitting, in SMD's continuum of water at 25 °C, with SMD18's radii for Br and I and at least 2 Å for each metal. Elements past Kr have def2's scalar-relativistic core potentials, and there is no other relativity, no spin–orbit coupling and no counterpoise correction. The second continuum is C-PCM, with 1.2 times the van der Waals radii (1.32 Å for H, and at least 2.4 Å for metals) and no surface tensions. The values in a vacuum are on the same structures. There most ions with two or more negative charges don't bind their last electrons, which only the basis holds in. Open shells are unrestricted. Several fillings of the centre's open shell were tried where its levels lie close. ", "water": "With outer waters, a water molecule's chemical potential is the step from (H₂O)₁₂ to (H₂O)₁₃, by the means of about 16 searches of each. Without them, it's that of one molecule in the continuum, at 55.34 mol/L.", "protons": "With outer waters, the proton's chemical potential is calculated, as the step from (H₂O)₁₂ to H⁺(H₂O)₁₂. Without them it isn't calculated: its hydration free energy is −1112.5 kJ/mol, which Tissandier and colleagues derived from measurements (as given by Kelly, Cramer and Truhlar, J. Phys. Chem. B 111, 408).", "electrons": "The electron is at the standard hydrogen electrode, with H₂ gas at 1 bar calculated in the same method.", "properties": "Charges, spins and Wiberg's bond orders are of ωB97M-V's orbitals in SMD, in intrinsic atomic orbitals that are built on the free atoms' Hartree–Fock orbitals. The frontier levels are that calculation's too, where the lowest empty one is often a diffuse state, and the dipole is about the centre of mass.", "tests": "Of 464 species that were searched again with twice the starts, 13 came out over 14 kJ/mol lower with outer waters, which is 2.5 powers of ten in a constant, and 13 as much higher. The largest fall was 25 kJ/mol. Of 925 searches of outer waters on ions that had several, 1 ended over 25 kJ/mol above their middle one, or the lower of two. Such a stray is left out, but wouldn't be noticed in a complex with a ligand, which nearly always has only one. In 189 reactions with no outer waters, ωB97M-V/def2-QZVPPD was 2.9 kJ/mol from the main method on average (4.2% of their free energies' mean size). In 189 reactions with no outer waters, ωB97M-V by Psi4 was 0.9 kJ/mol from the main method on average (1.3% of their free energies' mean size).", "runs": "The runs below include those on rival forms, whose warnings needn't apply to the forms that are used."}, "results": [{"model": "with 12 outer waters", "equation": "[RuF₂(H₂O)₄]⁺ + e⁻ ⇌ [RuF₂(H₂O)₄]", "known_error": "Against 76 potentials that were measured, or follow from measured constants, ωB97M-V's values with 12 outer waters were 0.20 V off on average (34% of their mean size), with a mean error of +0.12. The other methods' average misses were: PBE0-D3(BJ) 0.19, r²SCAN-D4 0.31, CCSD(T) 0.08 (on 12). Between like-charged cases that differ only in the ion or the ligand, the 104 changes were off by 35% of their measured mean size, and 96% of the 83 of 0.2 V or more had the right sign. Within one oxidation state, the 46 changes were off by 14% of their measured mean size, and 100% of the 35 of 0.2 V or more had the right sign. The check of ωB97M-V, whose marks were 0.3 V, 50% and 85%, was passed. For the 4 with this case's charges, the mean error was +0.19. For the 5 with this ion, the mean error was +0.05, with a standard deviation of 0.07. Too few have this ligand to give an error for those.", "scatter": "Independent searches of one solute's outer waters scatter by about 6 kJ/mol, which here is a standard deviation of about 0.08 in the value.", "standard potential against the hydrogen electrode, in V": {"ωB97M-V": -0.12, "PBE0-D3(BJ)": -0.25, "r²SCAN-D4": -0.62}, "agreement": "The 3 methods agree in sign, and span 0.50, or 417% of ωB97M-V's value. They share the structures and the model of the water, whose errors aren't in that spread."}, {"model": "with no outer waters", "equation": "[RuF₂(H₂O)₄]⁺ + e⁻ ⇌ [RuF₂(H₂O)₄]", "known_error": "Against 76 potentials that were measured, or follow from measured constants, ωB97M-V's values with no outer waters were 0.47 V off on average (83% of their mean size), with a mean error of +0.43. The other methods' average misses were: PBE0-D3(BJ) 0.36, r²SCAN-D4 0.27, LC-ωPBE-D3(BJ) 0.44, CCSD(T) 0.29 (on 12). Between like-charged cases that differ only in the ion or the ligand, the 104 changes were off by 29% of their measured mean size, and 99% of the 83 of 0.2 V or more had the right sign. Within one oxidation state, the 46 changes were off by 18% of their measured mean size, and 100% of the 35 of 0.2 V or more had the right sign. The check of ωB97M-V, whose marks were 0.3 V, 50% and 85%, was missed. For the 4 with this case's charges, the mean error was +0.48. For the 5 with this ion, the mean error was +0.47, with a standard deviation of 0.24. Too few have this ligand to give an error for those.", "standard potential against the hydrogen electrode, in V": {"ωB97M-V": -0.11, "PBE0-D3(BJ)": -0.49, "r²SCAN-D4": -0.76, "LC-ωPBE-D3(BJ)": -0.45}, "agreement": "The 4 methods agree in sign, and span 0.65, or 591% of ωB97M-V's value. They share the structures and the model of the water, whose errors aren't in that spread.", "in_another_continuum": {"ωB97M-V in C-PCM": 0.08}}], "free_energy's_parts_kJ_per_mol, with H₂ as the reductant": {"ωB97M-V energy in a vacuum": 957.7, "ωB97M-V SMD solvation": 190.7, "the protons' cited hydration": -1112.5, "B3LYP-D4 nuclear motion, with spin and symmetry": -25.3, "total with no outer waters": 10.5, "ωB97M-V change to the model with outer waters": 0.8, "total with 12 outer waters": 11.3}, "species": [{"species": "[RuF₂(H₂O)₄]⁺", "spin": "doublet", "spins_tried": ["doublet"], "ωB97M-V_⟨S²⟩": 0.752, "coordination_number": 6, "shape": "octahedral", "opposite_each_other": ["F and H₂O", "F and H₂O", "H₂O and H₂O"], "bonds_to_the_centre": [{"donor": "F", "B3LYP-D4_lengths_Å": [1.939, 1.939], "ωB97M-V_bond_orders": [0.52, 0.52]}, {"donor": "H₂O", "B3LYP-D4_lengths_Å": [2.08, 2.08, 2.1, 2.101], "ωB97M-V_bond_orders": [0.33, 0.33, 0.32, 0.32]}], "ωB97M-V_charges_e": {"Ru": 1.47, "F, on average": -0.65, "H₂O, on average": 0.2}, "ωB97M-V_spin_on_the_centre": 0.89, "most_positive_proton": {"on": "O", "ωB97M-V_charge_e": 0.449, "B3LYP-D4_bond_length_Å": 0.973}, "ωB97M-V_levels_eV": {"highest filled": -9.472, "lowest empty": -0.651}, "ωB97M-V_dipole_D": 12.35, "ωB97M-V_SMD_solvation_energy_kJ_per_mol": -405.5, "B3LYP-D4_zero_point_energy_kJ_per_mol": 278.3, "symmetry_number": 2, "searched": {"relaxations by the learned potential": 396, "constitutions ranked by DFT": 10, "forms that DFT began to relax": 12}, "B3LYP-D4_harmonic_wavenumbers_cm⁻¹": "92 122 132 150 154 164 169 186 189 203 210 216 229 387 408 418 426 477 506 520 547 606 626 734 752 761 788 1588 1594 1599 1603 3705 3708 3715 3718 3775 3776 3790 3792", "B3LYP-D4_atoms_Å": "Ru 0.000 0.000 0.000; F -1.918 0.176 0.220; F 0.346 1.503 1.175; O -0.330 -1.621 -1.261; O 0.090 -1.315 1.636; O -0.067 1.277 -1.666; O 2.050 -0.222 -0.272; H 0.440 -0.887 2.438; H 0.011 -2.484 -0.968; H 0.325 2.152 -1.492; H 2.389 -0.089 -1.175; H -0.979 1.459 -1.955; H -0.788 -1.655 1.889; H 2.455 -1.040 0.066; H -0.069 -1.515 -2.193", "its_clusters_with_outer_waters": [{"hydrogen_bonds_given_to_the_outer_waters": 8, "hydrogen_bonds_taken_from_them": 4, "ωB97M-V_charge_on_them_e": 0.5, "B3LYP-D4_bonds_to_the_centre_Å": {"F": [1.981, 2.005], "H₂O": [2.027, 2.048, 2.083, 2.125]}, "ωB97M-V_chemical_potential_less_that_with_no_outer_waters_kJ_per_mol": -62.7}], "the_first_cluster's_B3LYP-D4_atoms_Å": "Ru 0.000 0.000 0.000; F -1.915 0.457 0.217; F 0.512 1.707 0.919; O -0.464 -1.747 -0.917; O -0.132 -0.879 1.883; O 0.033 1.005 -1.872; O 1.987 -0.438 -0.227; H 0.731 -1.051 2.361; H -0.142 -2.579 -0.471; H -0.023 1.988 -1.720; H 2.275 -0.409 -1.177; H -0.725 0.746 -2.467; H -0.680 -1.710 1.926; H 2.312 -1.300 0.169; H -0.251 -1.824 -1.900; O -3.676 -3.052 0.164; H -3.647 -2.276 -0.444; H -3.624 -3.827 -0.416; O -3.555 -0.756 -1.416; H -4.425 -0.327 -1.408; H -3.000 -0.246 -0.770; O -2.525 -3.903 4.437; H -2.350 -4.838 4.627; H -2.083 -3.422 5.155; O 2.261 -0.188 -2.888; H 1.552 0.480 -2.753; H 2.980 0.262 -3.356; O 0.368 -3.918 0.403; H 0.241 -4.786 -0.008; H -0.345 -3.818 1.089; O -1.912 0.061 -3.452; H -2.614 -0.245 -2.825; H -2.352 0.625 -4.105; O -1.619 -3.103 1.965; H -1.950 -3.403 2.845; H -2.395 -3.075 1.349; O 2.198 -1.184 3.131; H 2.490 -0.259 2.947; H 2.615 -1.739 2.439; O 2.749 -2.715 0.874; H 1.956 -3.289 0.728; H 3.509 -3.187 0.501; O 0.001 3.521 -0.971; H 0.262 3.072 -0.135; H 0.765 4.062 -1.223; O 0.061 -1.888 -3.485; H 0.909 -1.399 -3.510; H -0.620 -1.222 -3.727; O 2.626 1.483 2.580; H 3.423 1.693 2.070; H 1.880 1.608 1.950"}, {"species": "[RuF₂(H₂O)₄]", "spin": "singlet", "spins_tried": ["singlet"], "coordination_number": 6, "shape": "octahedral", "opposite_each_other": ["F and H₂O", "F and H₂O", "H₂O and H₂O"], "bonds_to_the_centre": [{"donor": "F", "B3LYP-D4_lengths_Å": [2.072, 2.072], "ωB97M-V_bond_orders": [0.34, 0.34]}, {"donor": "H₂O", "B3LYP-D4_lengths_Å": [2.15, 2.15, 2.171, 2.172], "ωB97M-V_bond_orders": [0.28, 0.28, 0.26, 0.26]}], "ωB97M-V_charges_e": {"Ru": 0.97, "F, on average": -0.77, "H₂O, on average": 0.14}, "most_positive_proton": {"on": "O", "ωB97M-V_charge_e": 0.431, "B3LYP-D4_bond_length_Å": 0.972}, "ωB97M-V_levels_eV": {"highest filled": -7.382, "lowest empty": 0.583}, "ωB97M-V_dipole_D": 12.81, "ωB97M-V_SMD_solvation_energy_kJ_per_mol": -214.9, "B3LYP-D4_zero_point_energy_kJ_per_mol": 271.2, "symmetry_number": 2, "searched": {"relaxations by the learned potential": 264, "constitutions ranked by DFT": 8, "forms that DFT began to relax": 7}, "B3LYP-D4_harmonic_wavenumbers_cm⁻¹": "66 80 92 99 132 145 149 160 163 177 180 214 221 350 354 361 370 408 426 537 552 560 575 631 641 652 682 1581 1581 1586 1590 3700 3701 3725 3726 3790 3791 3797 3798", "B3LYP-D4_atoms_Å": "Ru 0.000 0.000 0.000; F -0.055 -1.480 1.448; F 0.363 -1.219 -1.636; O -0.453 1.234 1.728; O 2.104 0.153 0.414; O -2.090 -0.278 -0.421; O 0.137 1.526 -1.538; H 0.239 1.876 1.959; H 2.327 -0.420 1.168; H -0.677 2.039 -1.677; H -2.571 0.543 -0.619; H -2.183 -0.821 -1.223; H 2.397 1.040 0.680; H 0.257 1.017 -2.360; H -0.465 0.600 2.468", "its_clusters_with_outer_waters": [{"hydrogen_bonds_given_to_the_outer_waters": 8, "hydrogen_bonds_taken_from_them": 8, "ωB97M-V_charge_on_them_e": 0.04, "B3LYP-D4_bonds_to_the_centre_Å": {"F": [2.126, 2.146], "H₂O": [2.151, 2.152, 2.162, 2.167]}, "ωB97M-V_chemical_potential_less_that_with_no_outer_waters_kJ_per_mol": -69.0}], "the_first_cluster's_B3LYP-D4_atoms_Å": "Ru 0.000 0.000 0.000; F -0.657 -1.281 1.565; F 0.509 -1.733 -1.159; O -0.507 1.736 1.165; O 2.000 0.009 0.792; O -2.014 -0.011 -0.801; O 0.663 1.304 -1.592; H 0.321 2.143 1.523; H 2.025 -0.615 1.567; H -0.129 1.667 -2.057; H -2.091 0.695 -1.487; H -2.162 -0.873 -1.272; H 2.186 0.899 1.172; H 1.152 0.758 -2.262; H -1.048 1.429 1.945; O 0.141 5.540 -0.798; H -0.622 4.954 -0.576; H -0.069 5.907 -1.670; O 2.102 3.586 -0.832; H 1.625 2.792 -1.165; H 1.436 4.313 -0.877; O 1.600 -1.704 2.820; H 0.686 -1.668 2.438; H 1.952 -2.594 2.584; O -4.031 0.560 1.022; H -3.349 0.361 0.338; H -4.343 1.452 0.807; O -1.905 -2.461 -1.909; H -0.942 -2.323 -1.726; H -1.981 -2.507 -2.874; O -1.819 3.715 -0.176; H -1.387 3.012 0.374; H -2.621 3.975 0.301; O 2.585 -4.176 2.031; H 3.554 -4.158 2.012; H 2.308 -4.133 1.080; O -2.023 0.462 2.964; H -1.552 -0.308 2.552; H -2.842 0.536 2.424; O 1.674 -4.011 -0.531; H 2.364 -4.126 -1.201; H 1.258 -3.136 -0.738; O -1.788 2.174 -2.389; H -1.940 2.862 -1.694; H -2.175 2.503 -3.213; O 1.998 2.616 1.654; H 2.434 3.130 2.348; H 2.133 3.102 0.793; O 1.911 -0.579 -3.056; H 1.538 -0.761 -3.932; H 1.413 -1.163 -2.431"}], "run_times": ["a search by a learned potential (OrbMol-v2, with a cheap continuum), with single points by B3LYP-D4 in C-PCM water in PySCF, 4 runs (3 to 15 atoms): 18 to 135 s each on 8 vCPUs (AMD EPYC, Intel Xeon).", "relaxation of the likeliest forms by B3LYP-D4 in C-PCM water, in PySCF, 4 runs (15 atoms): 136 to 710 s each on 8 vCPUs (AMD EPYC).", "a search by a learned potential (OrbMol-v2, with a cheap continuum), with single points and forces by B3LYP-D4 in C-PCM water in PySCF, 2 runs (15 to 18 atoms): 154 to 161 s each on 8 vCPUs (AMD EPYC).", "relaxation of the likeliest forms by B3LYP-D4 in C-PCM water, in PySCF (3 atoms): 17 s on 4 vCPUs (AMD EPYC).", "vibrations by B3LYP-D4 in C-PCM water, in PySCF, 2 runs (2 to 3 atoms): 5 to 7 s each on 4 vCPUs (AMD EPYC).", "def2-TZVPD single points in PySCF, in four functionals in SMD water, and in ωB97M-V also in C-PCM and a vacuum, 7 runs (2 to 15 atoms): 5 to 347 s each on 4 vCPUs (AMD EPYC).", "vibrations by B3LYP-D4 in C-PCM water, in PySCF, 2 runs (15 atoms): 169 to 241 s each on 16 vCPUs (AMD EPYC).", "a search of outer waters by a learned potential (OrbMol-v2, with a cheap continuum), 2 runs (51 atoms): 774 to 1,011 s each on 32 vCPUs (AMD EPYC).", "relaxation with outer waters by B3LYP-D4 in C-PCM water, in PySCF, 2 runs (51 atoms): 583 to 914 s each on 16 vCPUs (AMD EPYC, Intel Xeon).", "vibrations with outer waters by B3LYP-D4 in C-PCM water, in PySCF, 5 runs (51 atoms): 1,298 to 1,891 s each on 32 vCPUs (AMD EPYC, Intel Xeon).", "def2-TZVPD single points in PySCF, in three functionals in SMD water, 2 runs (51 atoms): 1,280 to 1,328 s each on 16 vCPUs (AMD EPYC).", "relaxation by B3LYP-D4 in C-PCM water, in PySCF (2 atoms): 17 s on 4 vCPUs (AMD EPYC)."]}